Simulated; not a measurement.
{"film": "TiN", "face": "TiN(100)", "precursor": "TiCpCl3", "co_reactants": ["(CH3)2NNH2"], "abbreviations": {"CpH": "cyclopentadiene, C5H6", "Cp": "cyclopentadienyl, C5H5"}, "about": "A calculated cycle of thermal atomic layer deposition (ALD), in growth on one face of the film itself, so it says nothing of nucleation on another material. Its values are calculated, and use a measurement only where they say so. The precursor and the process may never have been tried, and volatility wasn't calculated. * marks an adsorbed species, (g) a gas and (s) a solid. Formulas show which atoms are joined, and no multiple bonds.", "caveat": "In rev-vdW-DF2's tests of this slab with Cl, CO and an adatom, a finer k-mesh than the energies' moved an energy of adsorption by up to 0.03 eV (1.4%), a wider cell (where the site was the same) by 0.010 eV (0.5%), and more held layers by 0.12 eV (6.2%), where the percentages are of those energies' mean size. Its low work function can bring the program's warning of density in the vacuum, but 7.5 Å more vacuum moved the energies of NH₃, NH₂ and Br by under 0.001 eV (0.1% of their binding). Vibrations are taken on a rigid slab, so by the reduced mass the stretch of a bond to one of its N, other than H's, can be a quarter or more too low.", "series": ["Thermal ALD on TiN(100) with (CH3)2NNH2, in which the metal's precursor changes", "Thermal ALD on TiN(100) from TiCpCl3, in which the co-reactant changes", "Thermal ALD from TiCpCl3 and (CH3)2NNH2, in which the film or its face changes"], "conditions": "TiCpCl3 at 10 Pa for 2 s, then (CH3)2NNH2 at 100 Pa for 10 s, each followed by 5 s in vacuum.", "method": {"slab": "The slab was cut from the crystal at rev-vdW-DF2's lattice (a = 4.230 Å), and is 6.4 Å thick, with its lowest 50% of atoms held and N and Ti outermost. In rev-vdW-DF2 it had the lowest surface energy of 6 endings with the film's own formula, of 6 low-index faces that aren't polar, each in its smallest cell.", "dft": "Plane-wave PAW DFT in our DFT code. Each adsorbed fragment and each step was calculated alone on a slab about 11 to 14 Å wide. Learned potentials proposed poses and paths, and rev-vdW-DF2 gave the structures and the adsorbates' harmonic vibrations. r²SCAN+rVV10, optB88-vdW and RPBE are single points on those. optB88-vdW is close kin to rev-vdW-DF2, so their agreement shows little. RPBE has no dispersion, and can leave a molecule unbound on those structures, which acts as a false barrier to its landing, so its kinetics means little for bulky precursors.", "network": "The steps were listed by rule: the loss of each ligand, the scissions of small fragments, chosen transfers of H and of ligands, and the ways to volatile products. A step outside that list may be faster. A metal complex or silane that any of our cycles doses is taken only in the pose in which it lands, even where a step makes it on the face. Some have a form that is lower by 0.2 to about 2 eV, so such a step can be far too slow. A larger ligand breaks down only by the one or two routes that a rough search with the learned potential PET-MAD found easiest, and takes H in one order. That choice matters: for one Ru precursor, adding other cycles' carbon fragments cut the growth 7 to 600 times, and the precursor's own deposition thousands of times. On a nitride the metal can also take one NH3, or a fragment of it, which may have fewer H as ligands leave. It keeps that while its other ligands leave in one assumed order. The metal and its N then join a nitride as at a kink, bare or with one adsorbed O, or in the further run with one halogen, and nitrides can grow in every run. No N bridges two adsorbed metal atoms, and the slab's own N can be bonded to, but leaves only by way of the solid. An amine or a hydrazine gives the metal N only by breaking on the face. For crowding, species with only N, H and the metal count as a co-reactant's, whichever reactant brought their N.", "rates": "Harmonic transition-state theory, on the adsorbates' own modes less a saddle's lowest, with those under 50 cm⁻¹ raised to that, and ideal gases with their full entropy. There's no tunnelling, and equivalent paths count once. Diffusion and a molecule's landing in its adsorbed state are assumed to have no barrier. An atom joins or leaves a solid, with no barrier, as a bare adatom. On a flat face a lone one usually lies well above the solid, so the last ligand may leave more easily at a real step or island. A metal atom can also do so with one of the face's O, as at a kink, and in a further run with one halogen. Either can give etching, which may or may not be real. Where DFT's layers of a compound film's own elements, or of Al or Zn, gather into islands, atoms also pass straight between those and the solids, which can speed etching as well as growth, though a step's values are a lone adatom's. Other atoms first have to leave theirs.", "simulation": "Our own mean-field rate equations, with 15 sites a nm² and nothing fitted to measurements, ran from the clean face for up to 100 cycles. Residues can go on building up for thousands, so even a growth that isn't marked as still changing may later fall, or stop. By-products never return, one with a metal, Si or B but no C or H leaves no faster than its vapour pressure in that functional allows (where it isn't also a reactant, and the calculated solids and 100 Pa of O2 can make it up; RPBE's is often many powers of ten above the others', and can give false etching), and the face keeps its structure. In a cycle, residues stay on top and block the face, and a solid that their chemical potentials favour is only noted. The precursor was also run by itself, on the steps that all its cycles on this face share, and once more with its metal's carbides, nitrides, oxides and phosphides free to grow and one atomic layer of the film within reach. Any carbon of its own can also become graphite, with no barrier, in a third such run, and in no other. In those three its own O, and its N except on a nitride, are crowded as its other fragments are. No other solid has a surface of its own, so the model can miss the growth of an oxide that ends a real window. The cycles ended sooner only where they repeated exactly, or were very slow to integrate. Any others are marked as still changing if their deposit varied by over 5% plus 0.005 atoms a nm² in the last 30, unless they swing. A swing's mean can depend on the time steps. The metal and each calculated compound of the film's two elements can grow, with no barrier to nucleation or to mixing, though a bare metal atom reaches a compound only through its pure solid, and one atomic layer of the earlier film can react in each cycle, or in the whole of a reactant's run by itself. Many windows rest on that depth. Bare foreign adatoms that are under 1e-20 a site name no solid, unless the face also holds islands of them, or bare carbon chains.", "crowding": "A fragment's binding weakens as in DFT's layers of it, or of one with the same two or more atoms other than H, and steeply beyond the densest, which a small cell can make too sharp for a large ligand. Any other, and NH3, is raised by the layer's spreading pressure times its van der Waals footprint, and if it's volatile by at most its binding. Any attraction in DFT's layers is left out, unless single atoms gather into islands. A gas with a calculated vapour pressure counts as volatile above 1e-4 Pa, a sharp switch that can itself start or stop the growth. Only this cycle's own layers lend their curves, so another cycle on this face may crowd the same fragment differently. A molecule that may lie on top of the layer takes almost no room, so one that evaporates slowly can pile up past a layer. A metal complex's saddle is raised as its reactants are, and any other by the mean of its two sides. There are no hydrogen bonds between unlike species, so NH3 and H2O are hindered too much. In 5678 of our rev-vdW-DF2 calculations of a fragment or a saddle in a layer of another, made after this rule was chosen, the mean rise was 0.52 eV, and 0.80 eV by this rule, whose mean error was 0.50 eV (77% of the rises' mean size). 40% of those layers were of O, CO, Cl or F, and 75% on pure metals. A full layer can jam, since a step's products need their whole size in it, which can give a false lack of growth. Growth can be very sensitive to those sizes: making one residue 7% smaller cut one cycle's a hundredfold, and giving fragments that differ only in H their own sizes, in place of one, moved some onsets by over 200 K, in several functionals alike. The model also assumes that H crowds only H, that bare metal atoms crowd only each other, that a co-reactant's own O, N, halogen, Si, B, Al or Zn species crowd only each other (but for O beside a halide or oxide precursor), and that all the rest crowd each other. In DFT's layers those groups do crowd each other. The assumption stands in for a real layer's defects and for reactions on top of it, so the groups' amounts can add up to more than a real face holds. One further run has a single group. Where a layer was calculated in two cells, and its lone fragment binds more strongly in the wider one than in the narrower, that gain is left out, as is any smaller repulsion."}, "checks_against_measurements": ["This model missed our pass mark against published processes (70% of each outcome right, and temperatures within 50 K, better than guessing their median and 75% in order). So did an earlier version, whose cases guided its changes. It ran at its own doses, on flat faces, and is fitted to no case, but wasn't built blind to any. Growth counted, self-limited or not, at any temperature that the paper tried, unless one foreign solid stayed favoured. The figures are rev-vdW-DF2's. Its new cases are too few for a pass. Of 6 processes that grew the metal, it grew it in 3, but all of those are just old cases with one more dose. In 6 that grew an oxide or a nitride, it grew no metal, but nothing else either. For 7 precursors, its temperatures of decomposition were a mean 219 K from the published ones (42% of the absolute temperature; +162 K with its sign), or 120 K (23%; +40 K) if their carbon can become graphite, against 85 K for guessing their median. Many of the published ones are only upper bounds, and one is disputed. On the old cases, which are no test of the changes, it grew the metal in 19 of the 24 that did (RPBE in 4, and rev-vdW-DF2 in 2 if every adsorbate crowds every other), and wrongly in 3 of the 11 that didn't. It was off by 78 K (16%; +58 K) in 18 lowest reported temperatures of growth, against 47 K for guessing, and by 267 K (50%; +255 K) in 8 of decomposition, or 126 K (24%; +37 K) with graphite, against 86 K. Temperatures outside 50 to 650 °C count as those ends, and without graphite 9 of the 15 precursors didn't decompose below 650 °C. Most of the processes that grew the metal burn the ligands of Ru, Rh or Ir, and none confirms the model's growth from a chloride, or of a silicide or an aluminide.", "The model also missed our pass mark on published processes for Co, Cu, Ni, Pt, W and four nitrides, with no silicide or aluminide among them. They were listed beforehand, but the model was then changed after runs on closely related cycles, and a few weren't calculated. In rev-vdW-DF2 it grew the metal in 13 of 15 that did (7 if every adsorbate crowds every other, and 4 in RPBE), though two of those were only a Cu precursor's own decomposition. The count stayed at 13 until more of nitrogen's steps were added, which made it 14, but that came after these results had been seen, so the gain is no test. It grew the metal in just 2 of 12 more that had been set aside as poorer tests. It grew a conducting nitride in 2 of 10 that did, and only from 450 °C. Of 28 that gave an oxide, another nitride or nothing, it wrongly grew the conductor in 11 (4 with that crowding), and nothing in 14. With O₂ or O₃ as the only co-reactant, all 12 processes of Co, Cu, Ni and W really gave oxides, but it gave the metal in 7. It was off by a mean 122 K (23% of the absolute temperature; +89 K with its sign) in 11 lowest reported temperatures of growth, most of all on the nitrides, against 79 K for guessing their median. In 11 temperatures of decomposition, many only bounds and none on Cu or Ni, it was off by 264 K (51%; +264 K), or 135 K (26%; +84 K) with graphite, against 66 K. Those figures count as 650 °C the 2 that didn't grow below that, and the 7 that didn't decompose (1 with graphite).", "Against the tabulated enthalpies of 26 whole reactions of 12 precursors (halides, carbonyls and RuO₄), for each molecule of precursor, the mean absolute error was 1.57 eV (47% of the mean size) in rev-vdW-DF2, 1.59 (47%) in r²SCAN+rVV10, 1.94 (57%) in optB88-vdW and 1.76 (52%) in RPBE. Every one was too far uphill in every method, so the methods' spread doesn't show this error. VASP repeated three of them in all but RPBE, and was a further 0.05 to 0.36 eV uphill (2% to 13% of the error). In rev-vdW-DF2, 93 differences between them of over 0.3 eV (5.1 on average) were 15% off, and 95% had the right sign. So rev-vdW-DF2 missed our pass mark (0.5 eV and 15%). For 3 that burn two precursors' ligands, the mean absolute error was 5.53 eV (8.9% of the mean size) in rev-vdW-DF2, 4.46 (7.1%) in r²SCAN+rVV10, 5.67 (9.1%) in optB88-vdW and 4.88 (7.8%) in RPBE. So rev-vdW-DF2 missed our pass mark (the same).", "Against 15 barriers of small molecules on Ru, Rh, Ir and NiAl, derived from measurements (three are those of functionals that match molecular beams, one of them RPBE), the mean absolute error was 0.41 eV (46% of the mean size) in rev-vdW-DF2, 0.50 (55%) in r²SCAN+rVV10, 0.35 (39%) in optB88-vdW and 0.16 (18%) in RPBE. On average rev-vdW-DF2 put the 7 from the gas 0.56 eV (77%) too low, the 5 splittings on the surface 0.29 eV (31%) too low and the 3 recombinations 0.28 eV (22%) too high. In rev-vdW-DF2, 29 differences between them of over 0.2 eV (0.87 on average) were 58% off, and 86% had the right sign. So rev-vdW-DF2 missed our pass mark (0.2 eV and 25%, with differences under 50% off and 85% right in sign). RPBE met it. Trends between faces are barely tested. No measured case had a halogen, a precursor or a large ligand, or was on Mo or a silicide.", "Against 9 binding energies of H, O and small molecules on Ru, Rh and Ir, derived from measurements, the mean absolute error was 0.33 eV (29% of the mean size) in rev-vdW-DF2, 0.49 (43%) in r²SCAN+rVV10, 0.33 (29%) in optB88-vdW and 0.29 (25%) in RPBE. In rev-vdW-DF2, all of them were too strong. RPBE's error is mostly that of NH₃ and two alkanes, which it binds too weakly or not at all. In rev-vdW-DF2, 7 differences between them of over 0.2 eV (0.61 on average) were 25% off, and 100% had the right sign. So rev-vdW-DF2 missed our pass mark (0.2 eV and 25%, with differences under 50% off and 85% right in sign). Trends between faces are barely tested. No measured case had a halogen, a precursor or a large ligand, or was on Mo or a compound."], "this_network": {"fragments": 117, "steps": {"with a saddle": 181, "with no saddle on their lowest proposed path": 6, "with an estimated top": 14, "dropped, since a fragment of theirs falls apart by itself": 5, "left out for want of a value": 8}, "layers": 15, "left_out_such_as": ["Ti(HCl)CpN* → TiCpN* + HCl*", "Ti(NH2)CpCl3* + H* → Ti(NH2)CpCl2* + HCl*", "TiCp(NH)Cl3* → Ti(HCl)CpNCl2*", "TiCp(NH)Cl2* + H* → TiCp(NH)Cl* + HCl*", "Ti(NH2)CpCl* → Ti(HCl)Cp(NH)*", "Ti(NH2)CpCl* + H* → Ti(NH2)(Cp)* + HCl*"]}, "how_steps_are_given": "Each functional's list is the reaction energy and the barrier (electronic, in eV), and log10 of the rate constant per second at 200, 300 and 400 °C. All are for the bare face, and count from reactants that lie apart, so crowding changes them. A rate is the constant times each reactant's coverage, and a landing's is for one site at its dose's pressure. The bonds and the prefactor are rev-vdW-DF2's, and the prefactor goes with the electronic barrier at 300 °C. The lists of fastest steps rank only scissions, chosen transfers and desorption, and not additions or most other reverse steps, which may be faster.", "cycle": {"simulation": "rev-vdW-DF2's at 425 °C", "outcome": "self-limited growth", "its last cycle's balance for each Ti atom, to two figures, without traces but with side reactions, which an endless supply of gas can make huge": "TiCpCl3(g) + 5.9e+06 (CH3)2NNH2(g) → TiN(s) + CpH(g) + 42000 HN(CH3)2(g) + 5.9e+06 CH3NCH2(g) + 0.099 N2H4(g) + 340 NHNH(g) + 1800 H2(g) + 14000 N2(g) + 3 HCl(g) + 5.9e+06 NH3(g)", "route": "One closed route along that cycle's net flows, for one unit of TiN. Others run beside it, so its net reaction needn't be the balance.", "net": {"reaction": "TiCpCl3(g) + 11/6 (CH3)2NNH2(g) → TiN(s) + CpH(g) + 11/6 CH3NCH2(g) + 1/6 N2(g) + 3 HCl(g) + 1/2 NH3(g)", "electronic energy, and free energy at 200, 300 and 400 °C with each gas at 1 bar, in eV": {"rev-vdW-DF2": [1.64, -1.43, -1.95, -2.47], "r²SCAN+rVV10": [1.97, -1.09, -1.61, -2.14], "optB88-vdW": [1.64, -1.43, -1.95, -2.47], "RPBE": [1.35, -1.71, -2.23, -2.76]}, "agreement": "The functionals agree on the sign at 300 °C, where they differ by up to 0.62 eV, or 32% of its mean size."}, "doses": [{"dose": "TiCpCl3", "sum": "TiCpCl3(g) + 1/2 TiCpNCl* → 1/2 TiN(s) + Ti(cyclo[CCHCHCHCH])Cl3* + 1/2 CpH(g) + 1/2 HCl(g)", "steps": [{"step": "TiCpCl3(g) → TiCpCl3*", "rev-vdW-DF2": [-1.91, 0.0, 3.7, 3.7, 3.7], "r²SCAN+rVV10": [-2.55, 0.0, 3.7, 3.7, 3.7], "optB88-vdW": [-2.16, 0.0, 3.7, 3.7, 3.7], "RPBE": [-0.79, 0.0, 3.7, 3.7, 3.7]}, {"step": "TiCpCl3* → Ti(cyclo[CCHCHCHCH])Cl3* + H*", "note": "Its top is the highest of several saddles.", "rev-vdW-DF2": [-0.44, 0.46, 6.8, 7.4, 7.9], "r²SCAN+rVV10": [-0.46, 0.68, 4.4, 5.4, 6.2], "optB88-vdW": [-0.5, 0.59, 5.4, 6.2, 6.9], "RPBE": [0.69, 1.51, -4.4, -1.8, 0.0], "bonds_at_the_saddle": "C–H 1.60 Å", "log10_prefactor": 11.4}, {"step": "TiCpNCl* → TiCpN* + Cl*", "times": "1/2", "rev-vdW-DF2": [0.93, 1.19, 0.7, 2.9, 4.4], "r²SCAN+rVV10": [0.78, 1.23, 0.3, 2.5, 4.1], "optB88-vdW": [0.88, 1.16, 1.0, 3.2, 4.7], "RPBE": [0.65, 1.07, 1.9, 3.9, 5.3], "bonds_at_the_saddle": "Ti–Cl 3.58 Å", "log10_prefactor": 13.3}, {"step": "TiCpN* → TiN* + (Cp)*", "times": "1/2", "rev-vdW-DF2": [1.47, 1.58, -3.3, -0.4, 1.6], "r²SCAN+rVV10": [1.69, 1.73, -5.0, -1.8, 0.4], "optB88-vdW": [1.43, 1.55, -3.0, -0.2, 1.8], "RPBE": [1.84, 2.0, -7.8, -4.2, -1.6], "bonds_at_the_saddle": "Ti–C 3.13 Å", "log10_prefactor": 13.4}, {"step": "(Cp)* + H* → CpH*", "times": "1/2", "rev-vdW-DF2": [0.28, 0.88, 3.3, 5.0, 6.1], "r²SCAN+rVV10": [0.53, 1.11, 0.8, 2.9, 4.4], "optB88-vdW": [0.34, 1.01, 1.9, 3.8, 5.1], "RPBE": [0.14, 0.83, 3.8, 5.4, 6.5], "bonds_at_the_saddle": "C–H 1.39 Å", "log10_prefactor": 12.7}, {"step": "CpH* → CpH(g)", "times": "1/2", "rev-vdW-DF2": [0.69, 0.69, 9.7, 10.8, 11.5], "r²SCAN+rVV10": [0.83, 0.83, 8.1, 9.5, 10.4], "optB88-vdW": [0.8, 0.8, 8.5, 9.8, 10.7], "RPBE": [-0.31, 0.0, 13.0, 13.1, 13.1], "log10_prefactor": 16.8}, {"step": "TiN* → TiN(s), as at a kink, with no saddle by assumption", "times": "1/2", "reaction_energy_eV": {"rev-vdW-DF2": -4.02, "r²SCAN+rVV10": -4.18, "optB88-vdW": -3.94, "RPBE": -3.71}}, {"step": "Cl* + H* → HCl(g)", "times": "1/2", "note": "No minimum was found for HCl*, whose pieces stand for it.", "rev-vdW-DF2": [1.44, 1.44, -0.1, 2.5, 4.3], "r²SCAN+rVV10": [1.84, 1.84, -4.4, -1.0, 1.3], "optB88-vdW": [1.62, 1.62, -2.1, 0.9, 3.0], "RPBE": [1.11, 1.11, 3.4, 5.4, 6.8], "log10_prefactor": 15.2}]}, {"dose": "(CH3)2NNH2", "sum": "Ti(cyclo[CCHCHCHCH])Cl3* + 11/6 (CH3)2NNH2(g) → 1/2 TiN(s) + 1/2 TiCpNCl* + 1/2 CpH(g) + 11/6 CH3NCH2(g) + 1/6 N2(g) + 5/2 HCl(g) + 1/2 NH3(g)", "steps": [{"step": "(CH3)2NNH2(g) → (CH3)2NNH2*", "times": "11/6", "rev-vdW-DF2": [-1.15, 0.0, 5.0, 5.0, 4.9], "r²SCAN+rVV10": [-1.3, 0.0, 5.0, 5.0, 4.9], "optB88-vdW": [-1.26, 0.0, 5.0, 5.0, 4.9], "RPBE": [-0.02, 0.0, -0.4, -0.2, 0.0]}, {"step": "(CH3)2NNH2* → CH3N(CH3)NH* + H*", "times": "11/6", "rev-vdW-DF2": [0.29, 0.7, 6.5, 7.5, 8.2], "r²SCAN+rVV10": [0.08, 0.67, 6.8, 7.8, 8.5], "optB88-vdW": [0.17, 0.72, 6.2, 7.3, 8.0], "RPBE": [0.23, 0.75, 5.8, 7.0, 7.8], "bonds_at_the_saddle": "N–H 1.47 Å", "log10_prefactor": 13.6}, {"step": "CH3N(CH3)NH* → N(CH3)2* + NH*", "times": "11/6", "rev-vdW-DF2": [-0.4, 0.96, 4.0, 5.7, 6.9], "r²SCAN+rVV10": [-0.61, 0.93, 4.3, 5.9, 7.1], "optB88-vdW": [-0.56, 0.87, 4.9, 6.4, 7.5], "RPBE": [-0.79, 0.92, 4.4, 6.0, 7.1], "bonds_at_the_saddle": "N–N 1.99 Å", "log10_prefactor": 14.1}, {"step": "N(CH3)2* → CH3NCH2* + H*", "times": "11/6", "rev-vdW-DF2": [1.05, 1.05, 2.9, 4.5, 5.7], "r²SCAN+rVV10": [1.1, 1.1, 2.2, 3.9, 5.2], "optB88-vdW": [1.01, 1.01, 3.1, 4.7, 5.8], "RPBE": [1.11, 1.14, 1.1, 3.1, 4.4], "bonds_at_the_saddle": "C–H 2.22 Å", "log10_prefactor": 13.7}, {"step": "CH3NCH2* → CH3NCH2(g)", "times": "11/6", "rev-vdW-DF2": [1.04, 1.04, 6.4, 8.1, 9.3], "r²SCAN+rVV10": [1.16, 1.16, 5.1, 7.0, 8.4], "optB88-vdW": [1.13, 1.13, 5.5, 7.3, 8.7], "RPBE": [0.27, 0.27, 13.0, 13.1, 13.1], "log10_prefactor": 17.3}, {"step": "2 NH* → NH2* + N*", "times": "1/2", "rev-vdW-DF2": [0.26, 1.02, 1.9, 3.6, 4.9], "r²SCAN+rVV10": [0.46, 1.25, -0.5, 1.6, 3.2], "optB88-vdW": [0.47, 1.26, -0.6, 1.5, 3.1], "RPBE": [0.64, 1.52, -3.4, -0.7, 1.2], "bonds_at_the_saddle": "N–H 1.25 Å, N–H 1.39 Å", "log10_prefactor": 12.6}, {"step": "NH2* + NH* → NH3* + N*", "times": "1/2", "rev-vdW-DF2": [0.68, 0.83, 3.1, 4.5, 5.5], "r²SCAN+rVV10": [0.97, 1.08, 0.4, 2.3, 3.6], "optB88-vdW": [0.91, 1.07, 0.5, 2.4, 3.7], "RPBE": [1.06, 1.3, -1.9, 0.4, 2.0], "bonds_at_the_saddle": "N–H 1.23 Å, N–H 1.40 Å", "log10_prefactor": 11.8}, {"step": "NH3* → NH3(g)", "times": "1/2", "rev-vdW-DF2": [0.86, 0.86, 7.0, 8.4, 9.3], "r²SCAN+rVV10": [0.93, 0.93, 6.2, 7.7, 8.8], "optB88-vdW": [0.89, 0.89, 6.7, 8.1, 9.1], "RPBE": [0.37, 0.37, 12.2, 12.7, 13.0], "log10_prefactor": 15.9}, {"step": "2 NH* → NHNH*", "times": "1/6", "rev-vdW-DF2": [-0.05, 1.56, -3.5, -0.6, 1.4], "r²SCAN+rVV10": [0.27, 1.83, -6.4, -3.0, -0.6], "optB88-vdW": [0.16, 1.64, -4.3, -1.3, 0.8], "RPBE": [0.38, 1.87, -6.8, -3.3, -0.9], "bonds_at_the_saddle": "N–N 2.02 Å", "log10_prefactor": 13.1}, {"step": "NHNH* → NHN* + H*", "times": "1/6", "rev-vdW-DF2": [0.93, 1.52, -1.9, 0.7, 2.5], "r²SCAN+rVV10": [0.83, 1.52, -2.0, 0.6, 2.5], "optB88-vdW": [0.84, 1.57, -2.5, 0.2, 2.1], "RPBE": [0.88, 1.58, -2.6, 0.1, 2.0], "bonds_at_the_saddle": "N–H 1.36 Å", "log10_prefactor": 14.0}, {"step": "NHN* → N2* + H*", "times": "1/6", "rev-vdW-DF2": [-0.43, 0.59, 8.0, 9.0, 9.7], "r²SCAN+rVV10": [-0.47, 0.68, 7.0, 8.1, 9.0], "optB88-vdW": [-0.49, 0.61, 7.8, 8.8, 9.5], "RPBE": [-0.68, 0.45, 9.4, 10.2, 10.7], "bonds_at_the_saddle": "N–H 1.10 Å", "log10_prefactor": 14.1}, {"step": "Ti(cyclo[CCHCHCHCH])Cl3* + H* → TiCpCl3*", "note": "Its top is the highest of several saddles.", "rev-vdW-DF2": [0.44, 0.9, 2.2, 3.9, 5.2], "r²SCAN+rVV10": [0.46, 1.15, -0.5, 1.7, 3.3], "optB88-vdW": [0.5, 1.09, 0.1, 2.2, 3.7], "RPBE": [-0.69, 0.82, 3.0, 4.6, 5.8], "bonds_at_the_saddle": "C–H 1.60 Å", "log10_prefactor": 11.8}, {"step": "TiCpCl3* → TiCpCl2* + Cl*", "note": "Its top is the highest of several saddles.", "rev-vdW-DF2": [-0.96, 0.02, 10.7, 10.8, 10.8], "r²SCAN+rVV10": [-0.8, 0.26, 8.2, 8.7, 9.0], "optB88-vdW": [-0.9, 0.06, 10.3, 10.4, 10.5], "RPBE": [-0.31, 0.82, 2.2, 3.7, 4.8], "bonds_at_the_saddle": "Ti–Cl 3.81 Å", "log10_prefactor": 10.9}, {"step": "TiCpCl2* + N* → TiCpNCl2*", "note": "Its top is the highest of several saddles.", "rev-vdW-DF2": [-1.45, 0.44, 7.8, 8.6, 9.2], "r²SCAN+rVV10": [-1.67, 0.51, 7.0, 8.0, 8.7], "optB88-vdW": [-1.63, 0.41, 8.1, 8.9, 9.4], "RPBE": [-2.24, 0.35, 8.7, 9.4, 9.9], "bonds_at_the_saddle": "Ti–N 2.08 Å", "log10_prefactor": 12.5}, {"step": "TiCpNCl2* → TiCpNCl* + Cl*", "rev-vdW-DF2": [-0.28, 0.53, 6.2, 7.2, 7.9], "r²SCAN+rVV10": [-0.35, 0.55, 6.0, 7.0, 7.8], "optB88-vdW": [-0.27, 0.54, 6.2, 7.2, 7.9], "RPBE": [0.15, 0.82, 3.1, 4.6, 5.7], "bonds_at_the_saddle": "Ti–Cl 2.71 Å", "log10_prefactor": 11.9}, {"step": "TiCpNCl* → TiCpN* + Cl*", "times": "1/2", "values": "as above"}, {"step": "TiCpN* → TiN* + (Cp)*", "times": "1/2", "values": "as above"}, {"step": "(Cp)* + H* → CpH*", "times": "1/2", "values": "as above"}, {"step": "CpH* → CpH(g)", "times": "1/2", "values": "as above"}, {"step": "N2* → N2(g)", "times": "1/6", "rev-vdW-DF2": [0.47, 0.47, 10.4, 11.2, 11.6], "r²SCAN+rVV10": [0.54, 0.54, 9.7, 10.6, 11.1], "optB88-vdW": [0.52, 0.52, 9.9, 10.7, 11.3], "RPBE": [0.09, 0.09, 13.0, 13.1, 13.1], "log10_prefactor": 15.3}, {"step": "TiN* → TiN(s), as at a kink, with no saddle by assumption", "times": "1/2", "values": "as above"}, {"step": "Cl* + H* → HCl(g)", "times": "5/2", "values": "as above"}]}]}, "competing_reactions": {"fastest_steps_of_each_reactant_and_ligand": {"TiCpCl3*": [{"step": "TiCpCl3* + H* → TiCl3* + CpH*", "note": "Its top is the highest of several saddles.", "rev-vdW-DF2": [-0.16, 0.05, 11.6, 11.6, 11.7], "r²SCAN+rVV10": [0.2, 0.44, 7.4, 8.2, 8.8], "optB88-vdW": [-0.08, 0.16, 10.4, 10.7, 10.9], "RPBE": [0.54, 0.71, 4.6, 5.9, 6.8], "bonds_at_the_saddle": "Ti–C 2.43 Å, C–H 1.42 Å", "log10_prefactor": 12.1}, {"step": "TiCpCl3* → TiCpCl2* + Cl*", "values": "as above"}, {"step": "TiCpCl3* → Ti(cyclo[CCHCHCHCH])Cl3* + H*", "values": "as above"}, {"step": "TiCpCl3* → TiCpCl3(g)", "rev-vdW-DF2": [1.91, 1.91, -2.6, 0.8, 3.1], "r²SCAN+rVV10": [2.55, 2.55, -9.5, -4.9, -1.7], "optB88-vdW": [2.16, 2.16, -5.3, -1.4, 1.2], "RPBE": [0.79, 0.79, 9.3, 10.6, 11.5], "log10_prefactor": 17.6}], "(CH3)2NNH2*": [{"step": "(CH3)2NNH2* → N(CH3)2* + NH2*", "rev-vdW-DF2": [-1.31, 0.41, 9.6, 10.3, 10.7], "r²SCAN+rVV10": [-1.6, 0.46, 9.1, 9.8, 10.3], "optB88-vdW": [-1.46, 0.35, 10.2, 10.7, 11.1], "RPBE": [-1.65, 0.43, 9.4, 10.1, 10.5], "bonds_at_the_saddle": "N–N 1.82 Å", "log10_prefactor": 13.8}, {"step": "(CH3)2NNH2* → (CH3)2NNH2(g)", "rev-vdW-DF2": [1.15, 1.15, 6.5, 8.4, 9.7], "r²SCAN+rVV10": [1.3, 1.3, 4.9, 7.1, 8.6], "optB88-vdW": [1.26, 1.26, 5.3, 7.4, 8.9], "RPBE": [0.02, 0.02, 13.0, 13.1, 13.1], "log10_prefactor": 18.5}, {"step": "(CH3)2NNH2* → CH3N(CH3)NH* + H*", "values": "as above"}], "(Cp)*": [{"step": "(Cp)* → cyclo[CCHCHCHCH]* + H*", "rev-vdW-DF2": [1.65, 2.11, -9.1, -5.4, -2.8], "r²SCAN+rVV10": [1.47, 2.15, -9.5, -5.7, -3.1], "optB88-vdW": [1.56, 2.19, -9.9, -6.1, -3.4], "RPBE": [1.68, 2.21, -10.1, -6.2, -3.5], "bonds_at_the_saddle": "C–H 1.62 Å", "log10_prefactor": 13.2}, {"step": "(Cp)* → CHCHCHCHCH*", "rev-vdW-DF2": [2.23, 2.43, -12.8, -8.4, -5.3], "r²SCAN+rVV10": [2.11, 2.42, -12.7, -8.3, -5.3], "optB88-vdW": [2.08, 2.4, -12.5, -8.2, -5.1], "RPBE": [2.05, 2.6, -14.6, -9.9, -6.6], "bonds_at_the_saddle": "C–C 2.18 Å", "log10_prefactor": 13.0}]}, "the_precursor_alone": {"about": "One dose and purge of the precursor on the clean face at 400 °C, in rev-vdW-DF2's simulation.", "gases_given_off_less_taken_up_per_nm2": {"TiCpCl3(g)": -1.9, "CpH(g)": 0.4, "HCl(g)": 0.21, "H2(g)": 0.19}, "left_on_each_nm2": {"Ti(cyclo[CCHCHCHCH])Cl3*": 0.99, "TiCpCl2*": 0.48, "TiCl4*": 0.4, "TiCpCl*": 0.071}, "one_of_its_routes": "TiCpCl3(g) → 1/2 Ti(cyclo[CCHCHCHCH])Cl3* + 1/2 TiCpCl2* + 1/2 HCl(g)", "steps": [{"step": "TiCpCl3(g) → TiCpCl3*", "values": "as above"}, {"step": "TiCpCl3* → TiCpCl2* + Cl*", "times": "1/2", "values": "as above"}, {"step": "TiCpCl3* → Ti(cyclo[CCHCHCHCH])Cl3* + H*", "times": "1/2", "values": "as above"}, {"step": "Cl* + H* → HCl(g)", "times": "1/2", "values": "as above"}]}, "by_thermodynamics": {"about": "Each reactant's most favourable overall reaction by itself or with the film, whatever its rate, among the calculated solids and this network's gases, by rev-vdW-DF2's free energy at 300 °C.", "TiCpCl3": {"reaction": "TiCpCl3(g) → 1/4 TiC(s) + 7/2 C(s) + 3/4 TiCl4(g) + 5/4 CH4(g)", "electronic energy, and free energy at 200, 300 and 400 °C with each gas at 1 bar, in eV": {"rev-vdW-DF2": [-1.52, -2.09, -2.19, -2.29], "r²SCAN+rVV10": [-1.51, -2.09, -2.19, -2.29], "optB88-vdW": [-1.55, -2.13, -2.23, -2.32], "RPBE": [-1.19, -1.77, -1.87, -1.96]}, "agreement": "The functionals agree on the sign at 300 °C, where they differ by up to 0.36 eV, or 17% of its mean size."}, "(CH3)2NNH2": {"reaction": "(CH3)2NNH2(g) → N2(g) + 2 CH4(g)", "electronic energy, and free energy at 200, 300 and 400 °C with each gas at 1 bar, in eV": {"rev-vdW-DF2": [-1.71, -3.26, -3.54, -3.81], "r²SCAN+rVV10": [-1.76, -3.32, -3.59, -3.87], "optB88-vdW": [-1.83, -3.38, -3.66, -3.94], "RPBE": [-2.3, -3.86, -4.13, -4.41]}, "agreement": "The functionals agree on the sign at 300 °C, where they differ by up to 0.59 eV, or 16% of its mean size."}}, "decomposition_in_the_gas": {"method": "Single points in Gaussian bases in our DFT code, on PBE0-D3(BJ) structures, for the single steps that a search with the learned potential OrbMol-v2 found likeliest. Saddles have transition-state theory's rates, and bonds that break without one a ceiling, from rejoining at every collision. The rates are for 10 Pa of the vapour in 100 Pa of N2, and are forward ones alone, so less is lost where the products rejoin. Surfaces, chains and routes of several steps aren't counted, and can be far faster. Against 5 measured rates of silanes' and aluminium alkyls' eliminations at high pressure, the rates were off by a mean factor of 18.1 in ωB97M-V, 19.8 in PBE0-D3(BJ) and 86.0 in r²SCAN-D4. As free-energy barriers, in ωB97M-V, 8 differences between them of over 0.2 eV (0.68 on average) were 29% off, and 100% had the right sign. So ωB97M-V missed our pass mark (tenfold, with differences under 50% off and 85% right in sign). No transition metal's rate was checked, nor the slowing at low pressure. These rates aren't in the simulation.", "TiCpCl3": {"fastest_at_400_°C": "TiCpCl3 → TiCl3 + Cp", "doubts": ["Some of these results are doubtful; see the notes after them."], "log10 of a ceiling on the calculated channels' forward rate per second at 200, 300 and 400 °C": {"ωB97M-V": [-12.3, -6.8, -3.0], "PBE0-D3(BJ)": [-13.6, -7.9, -3.9], "r²SCAN-D4": [-15.0, -9.1, -4.9], "ωB97M(2)": [-17.0, -10.7, -6.3], "CCSD(T)": [-16.8, -10.5, -6.1]}, "notes_on_the_results": {"doubts": ["ωB97M-V's energy of TiCpCl3 → TiCl3 + Cp is 40 kJ/mol below CCSD(T)'s 346 (both electronic), so the main value is unsure."]}}, "(CH3)2NNH2": {"fastest_at_400_°C": "(CH3)2NNH2 → N(CH3)2 + NH2", "log10 of a ceiling on the calculated channels' forward rate per second at 200, 300 and 400 °C": {"ωB97M-V": [-9.6, -4.9, -1.7], "PBE0-D3(BJ)": [-8.5, -4.0, -1.1], "r²SCAN-D4": [-6.3, -2.5, 0.1], "ωB97M(2)": [-10.2, -5.3, -2.0], "CCSD(T)": [-9.4, -4.7, -1.6]}}}}, "simulated_growth": {"about": "Simulated every 25 °C. Growth is the metal's atoms a nm² in the last cycle, and counts from 0.15. It's unlimited, as in chemical vapour deposition, if it's over 30 or if a dose of the precursor by itself still deposits over a quarter as much after 200 to 1,900 s of it, on the shared steps, which lack any traps or routes that this cycle's add. That deposit may then still be changing, by tenfold or more. What one reactant deposits otherwise is named at about that share, and etching is a net loss of the metal. Such rates assume an endless supply of gas. Self-limited growth needn't be saturated, since the cycle may clear the residues that stop a reactant by itself. A window is where growth is self-limited, the metal's share of the deposit is within 9 at.% of the film's, the precursor doesn't go on depositing with its residues, and no foreign solid is named. One is named only if it's favoured at the end of every dose (in unlimited growth, of the precursor's), among the elements and the incomplete set of compounds, nearly all binary, that were calculated. The face also has to hold over one atom a nm² of each of its foreign elements, even if only in whole ligands, so a solid may be favoured within a window too. Of several, the one that gains most for each of its atoms is named, though another may be more stable. Where the cycles swing, and no solid passes that test in all of them, one that passes it in over half of them is named. All four functionals put every checked deposition from a halide, a carbonyl or RuO4 too far uphill, by about half of its enthalpy's mean size, so a lack of growth, or etching, may be false even where they agree.", "doubt": "On a nitride the model has only some of the states through which a real cycle may run, and the metal has to lose its halogens and organic ligands before it joins the film. That can decide the outcome, so a lack of growth may be false. The precursor's carbon has no sink in the model's main runs, so any that stays shuts the face, and limits the growth by assumption. A lack of deposition by the precursor alone, or a window's upper end, is therefore no sign that it's stable. In the other limit, if its carbon can also become graphite with no barrier, which may be too easy, the precursor alone still stops up to 650 °C in rev-vdW-DF2. Other residues, or fragments that don't reach bare C, can still shut the face, so that is no sign of stability either. Whether rev-vdW-DF2 has a window rests on which adsorbates are assumed to crowd each other.", "rev-vdW-DF2": {"outcomes": {"50 to 400 °C": "no growth of TiN", "425 to 650 °C": "self-limited growth"}, "°C": [100, 150, 200, 250, 300, 350, 400], "Ti in a cycle": [0, 0, 0, 0, 0, 0.013, 0.13], "N in a cycle": [0, 0, 0, 0, 0, 0.013, 0.13], "Ti from the precursor alone, with no sink for its carbon": [0, 0, 0, 0, 0, 0, 0], "Ti from the precursor alone, if its residues can form solids, and its carbon graphite, with no barrier": [0, 0, 0, 0, 0, 0, 0], "where_the_layer_swings_from_cycle_to_cycle_so_that_the_last_ones'_mean_is_given": "175 °C", "C left in broken ligands by its first dose": [7.7, 7.6, 7.3, 7.1, 6.4, 5.3, 5.0], "at_400_°C_where_the_cycles_give_no_growth": {"left_on_each_nm2": {"TiCpNCl*": 2.0, "TiCp(NH)Cl*": 0.23}, "most_limiting_step": "Cl* + H* → HCl(g), in the dose and purge of (CH3)2NNH2. Its barrier on the bare face is 1.44 eV. Made ten times faster both ways, it raises the growth a few cycles later from 0.13 to 0.31, the most of 42 tried that pile up no residue. Over the last 20 of 200 more cycles the mean growth is 0.31 with that haste, and 0.13 without."}}, "r²SCAN+rVV10": {"outcomes": {"50 to 300 °C": "no growth of TiN", "325 to 425 °C": "no growth of TiN, with solid C favoured", "450 to 525 °C": "self-limited growth, with solid C favoured", "550 to 650 °C": "self-limited growth"}, "°C": [100, 150, 200, 250, 300, 350, 400], "Ti in a cycle": [0, 0, 0, 0, 0, 0, 0.021], "N in a cycle": [0, 0, 0, 0, 0, 0, 0.021], "Ti from the precursor alone, with no sink for its carbon": [0, 0, 0, 0, 0, 0, 0], "Ti from the precursor alone, if its residues can form solids, and its carbon graphite, with no barrier": [0, 0, 0, 0, 0, 0, 0], "C left in broken ligands by its first dose": [8.2, 7.4, 6.0, 7.3, 7.2, 6.5, 6.6], "at_400_°C_where_the_cycles_give_no_growth": {"left_on_each_nm2": {"TiCpNCl*": 2.4, "TiCpNCl2*": 0.055}, "most_limiting_step": "TiCpN* → TiN* + (Cp)*, in the dose and purge of TiCpCl3. Its barrier on the bare face is 1.73 eV. Made ten times faster both ways, it raises the growth a few cycles later from 0.021 to 0.11, the most of 35 tried that pile up no residue. Over the last 20 of 200 more cycles the mean growth is 0.11 with that haste, and 0.021 without."}}, "optB88-vdW": {"outcomes": {"50 to 375 °C": "no growth of TiN", "400 to 650 °C": "self-limited growth"}, "°C": [100, 150, 200, 250, 300, 350, 400], "Ti in a cycle": [0, 0, 0, 0, 0, 0.025, 0.16], "N in a cycle": [0, 0, 0, 0, 0, 0.025, 0.16], "Ti from the precursor alone, with no sink for its carbon": [0, 0, 0, 0, 0, 0, 0], "Ti from the precursor alone, if its residues can form solids, and its carbon graphite, with no barrier": [0, 0, 0, 0, 0, 0, 0], "C left in broken ligands by its first dose": [6.5, 7.4, 7.3, 6.9, 5.6, 4.9, 5.4], "at_375_°C_where_the_cycles_give_no_growth": {"left_on_each_nm2": {"TiCpNCl*": 2.3}, "most_limiting_step": "TiCpN* → TiN* + (Cp)*, in the dose and purge of (CH3)2NNH2. Its barrier on the bare face is 1.55 eV. Made ten times faster both ways, it raises the growth a few cycles later from 0.068 to 0.17, the most of 43 tried that pile up no residue. Over the last 20 of 200 more cycles the mean growth is 0.17 with that haste, and 0.068 without."}}, "RPBE": {"outcomes": {"50 to 650 °C": "no growth of TiN"}, "°C": [100, 150, 200, 250, 300, 350, 400], "Ti in a cycle": [0, 0, 0, 0, 0, 0, 0.0087], "N in a cycle": [0, 0, 0, 0, 0, 0, 0.0087], "Ti from the precursor alone, with no sink for its carbon": [0, 0, 0, 0, 0, 0, 0], "Ti from the precursor alone, if its residues can form solids, and its carbon graphite, with no barrier": [0, 0, 0, 0, 0, 0, 0], "C left in broken ligands by its first dose": [0, 0, 0, 0, 0, 0, 0], "at_400_°C_where_the_cycles_give_no_growth": {"left_on_each_nm2": {"TiCpNCl*": 0.36, "TiCpNCl2*": 0.063}, "most_limiting_step": "Cl* + H* → HCl(g), in the dose and purge of (CH3)2NNH2. Its barrier on the bare face is 1.11 eV. Made ten times faster both ways, it raises the growth a few cycles later from 0.0087 to 0.022, the most of 4 tried that pile up no residue. Over the last 20 of 200 more cycles the mean growth is 0.018 with that haste, and 0.0086 without."}}, "rev-vdW-DF2, if every adsorbate crowds every other": {"50 to 375 °C": "no growth of TiN", "400 to 650 °C": "self-limited growth"}, "rev-vdW-DF2, if a metal atom can join or leave the film with one halogen, as at a kink": {"50 to 400 °C": "no growth of TiN", "425 to 650 °C": "self-limited growth"}}, "one_simulated_cycle": {"about": "Cycle 14 of rev-vdW-DF2's simulation at 425 °C, on each nm². Only the largest amounts are given.", "doses": [{"dose": "TiCpCl3", "gases_given_off_less_taken_up": {"TiCpCl3(g)": -0.35, "CpH(g)": 0.16, "HCl(g)": 0.068, "H2(g)": 0.011}, "left_after_its_purge": {"TiCpNCl*": 1.7, "Ti(cyclo[CCHCHCHCH])Cl3*": 0.27, "(Cp)*": 0.14, "TiCp(NH)Cl*": 0.12, "TiCl4*": 0.092}, "change_in_solids": {"TiN(s)": 0.14}}, {"dose": "(CH3)2NNH2", "gases_given_off_less_taken_up": {"(CH3)2NNH2(g)": -2100000, "NH3(g)": 2000000, "CH3NCH2(g)": 2000000, "HN(CH3)2(g)": 15000, "N2(g)": 5000, "H2(g)": 610, "NHNH(g)": 120}, "left_after_its_purge": {"TiCpNCl*": 1.8, "TiCp(NH)Cl*": 0.11, "(Cp)*": 0.078}, "change_in_solids": {"TiN(s)": 0.21}}]}, "simulated_window_up_to_400_°C": {"rev-vdW-DF2": "none", "r²SCAN+rVV10": "none", "optB88-vdW": "400 °C", "RPBE": "none", "agreement": "The functionals disagree on whether there is one.", "rev-vdW-DF2, if every adsorbate crowds every other": "400 °C", "rev-vdW-DF2, if the steps whose tops weren't found have no barrier": "none", "rev-vdW-DF2, if a metal atom can join or leave the film with one halogen, as at a kink": "none", "what the precursor's own deposition leaves of each window if its carbon can also become graphite with no barrier": {"optB88-vdW": "400 °C"}, "solids_within_a_cycle": "At 425 °C rev-vdW-DF2 favours solid C after TiCpCl3, by 0.72 eV an atom. The model keeps such atoms on top, for another dose to remove, so a real film may be less pure, or that solid."}}